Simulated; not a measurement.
{"formula": "SrSiO3", "space_group": "Pm-3m", "property": "point defect", "of": {"defect": "interstitial Si"}, "method": {"name": "r²SCAN supercell at one k-point, searched from several starting structures in PBEsol, corrected for its size, and set against HSE06's band edges", "program": "VASP 6.6.1, with our DFT code for the band edges and the permittivity, and pydefect 0.10.1 for the correction"}, "notes": ["The remaining notes are on the crystal's structure and ground state.", "The gap in r²SCAN is typically 20 to 30% too narrow, by our tests."], "caution": "Some of these results are doubtful; see the notes after them.", "structure": {"cell": {"a": 3.658}, "sites": [["Sr", "1a", 0, 0, 0], ["Si", "1b", 0.5, 0.5, 0.5], ["O", "3c", 0, 0.5, 0.5]], "relaxed_in": "r²SCAN", "starting_structure": "a calculated one from the Materials Project"}, "values": {"host_band_gap_eV": 4.71, "stable_charges": [4, 2, 1, 0], "further_charges_may_be_stable": true, "transition_levels": [{"charges": "+4/+2", "above_valence_band_eV": 1.7, "below_conduction_band_eV": 3.01}, {"charges": "+2/+1", "above_valence_band_eV": 4.67, "below_conduction_band_eV": 0.04, "kind": "shallow donor"}, {"charges": "+1/0", "above_valence_band_eV": 4.7, "below_conduction_band_eV": 0.01, "kind": "shallow donor"}], "formation_energy_with_fermi_level_at_valence_band_top_eV": {"+4": -3.49, "+2": -0.08, "+1": 4.59, "0": 9.29}, "formation_energy_with_fermi_level_in_mid_gap_eV": 4.63, "growth_for_these_energies": {"favours_the_defect": "most", "chemical_potentials_from_elements_at_0_K_eV": {"Si": 0.0}, "in_equilibrium_with": ["the phases into which the crystal would decompose, in its place", "elemental Si"]}, "opposite_growth": {"chemical_potentials_from_elements_at_0_K_eV": {"Si": -6.86}, "in_equilibrium_with": ["the phases into which the crystal would decompose, in its place", "O₂ gas at 1000 K and 1 bar", "solid SiO₂ from the Materials Project"], "adds_to_formation_energy_eV": 6.86}}, "ground_state": {"method": "r²SCAN", "program": "our DFT code", "energy_above_hull_meV_per_atom": 278, "magnetic_order": "none"}, "notes_on_the_results": {"notes": ["Charges from +4 to 0 were calculated, in a supercell of 80 atoms whose images lie 10.3 Å apart. There, at one mean-value k-point, away from Γ, VASP relaxed 19 defect structures with PBEsol, and then, with r²SCAN, the best at each charge that the defect held. A relaxation stops, often at its first step in the second functional, once it is predicted to gain under 4 meV more in the first or 8 meV in the second, and that gain is counted. One that runs out of steps may have up to 50 meV left. The size correction (after Kumagai and Oba) uses a static permittivity of 21.", "Aligned by the mean electrostatic potential, HSE06's valence-band top lies 0.89 eV below r²SCAN's, and its conduction-band bottom 0.08 eV above r²SCAN's, whose gap is 3.74 eV with the supercell's settings. Unless it is said below, a deep level stays put while those edges move, so its depth changes by that edge's shift.", "The level (+4/+2) takes more than one electron at once (negative U), and there the charge +3 lies 1.13 eV higher. The level (+2/+1) is shallow: no deeper state of its electron was found by a search that began in PBEsol, and a hydrogen-like model with a calculated band mass of 0.34 free-electron masses binds it by roughly 0.043 eV. The level (+1/0) is shallow: no deeper state of its electron was found by a search that began in PBEsol, and a hydrogen-like model with a calculated band mass of 0.34 free-electron masses binds it by roughly 0.011 eV.", "At a charge of +2, it has 3 O at 1.59 Å, and one Si atom has moved 1.0 Å away from it. At a charge of +4, it has 5 O at 1.62 to 1.80 Å, and 4 O atoms have moved 0.6 to 0.8 Å off their sites.", "These energies put the crystal 222 meV per atom above its competing phases of other formulas, so it is taken as level with them, which narrows the chemical potentials' range or fixes them.", "No run was made at a negative charge, since the search stops where PBEsol shows no level of the defect's own for more electrons, so such a state isn't ruled out. No search was made for a distortion that traps its electron on the host's atoms, and one so light is taken to stay free.", "With the Fermi level at the valence-band top, the formation energy is −0.66 eV at a charge of +3. By these runs that charge is never stable.", "O₂ is taken as no richer than at 1000 K and 1 bar, and all else is at 0 K. With the Fermi level less than 0.87 eV above the valence-band top its energy is below zero, so it would form until it had pushed the Fermi level back. No growth is in equilibrium with so unstable a crystal. Its own atoms' chemical potentials are on average 0.22 eV higher than those that are used, and one element's may be many times that, which would shift the formation energies, but not the levels.", "The size correction reaches 1.8 eV, so the energy at a charge of +4 is less sure. Only its likeliest places were calculated, so a lower one may have been missed. Only the nearest neighbours are listed, so longer bonds may be left out. HSE06 often makes so wide a gap too narrow, by a few tenths of an eV or, in the widest, by over 2 eV, so levels may lie further from one edge or both than is given, and one just inside the true gap may be missed. The edges' error also passes into the formation energies of charged states, and of those with a shallow or localised carrier.", "The remaining notes are on the crystal's structure and ground state.", "The crystal lies 278 meV per atom above another structure of this formula, a measured one (COD 2006166) in space group C2/c."], "on_the_method": {"known_error": "This sort of defect wasn't checked systematically, but donors' levels deeper than 0.1 eV were 0.4 eV from measured ones on average, and anion vacancies' 0.6 eV; formation energies were 0.5 eV off for Schottky and Frenkel pairs, nearly all in halides, and a like calculation of neutral oxygen vacancies was 0.8 eV off."}}, "run_times": {"this_property": ["Our DFT code, r²SCAN single point (5 atoms, 256 k-points): 5 s on 4 vCPUs (Intel Xeon Platinum 8259CL).", "Our DFT code, HSE06 single point with band energies (5 atoms, 5×5×5 k-mesh, bands at 1 k-point): 6 s on 16 vCPUs (AMD EPYC).", "Our DFT code, r²SCAN single point with band energies (5 atoms, 500 k-points, bands at 4 k-points): 5 s on 4 vCPUs (AMD EPYC).", "Our DFT code, r²SCAN DFPT Γ-point phonons, permittivity and Born charges with their ground state (5 atoms, 256 k-points, further k-points of its own for the field's response): 11 s on 4 vCPUs (AMD EPYC).", "pydefect, finite-size charge corrections, 18 runs: 2 s each on 4 vCPUs (Intel Xeon), summing to 36 s.", "Its runs, timed or not, include those on the perfect crystal, and any on an element, but not those behind its hull of competing phases."]}}